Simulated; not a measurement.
{"formula": "Na2UGeSe4", "space_group": "P2/m", "property": "band gap", "method": {"name": "HSE06, without phonons or spin–orbit coupling", "program": "dft", "known_error": "We have no test on such magnets, and in our tests on four magnetic dioxides of actinides HSE06 missed the measured gap by 0.3 eV on average."}, "notes": ["Whether the gap is direct is judged in the zone of the magnetic cell, which is twice as large as the crystal's primitive cell and folds its bands.", "Spin–orbit coupling, which is left out, splits a partly filled f shell, and may change this gap markedly.", "The remaining notes are on the crystal's structure and ground state.", "A partly filled 5f shell has several states in r²SCAN, and a calculation can end in one that is up to 0.1 eV per atom above the lowest, with another gap and another ranking of the magnetic orders.", "The ground state's moments on uranium are the spins alone, without the orbital moments that spin–orbit coupling brings. The real moments on uranium, and their order, may be quite different, or they may vanish.", "r²SCAN puts the filled 5f levels of uranium too high and the empty ones too low, so the real gap may be much wider than r²SCAN's.", "r²SCAN+rVV10 can choose the wrong magnetic order, or give one to a crystal that really has none."], "structure": {"cell": {"a": 7.139, "b": 4.147, "c": 7.132, "beta": 109}, "sites": [["Na", "1a", 0, 0, 0], ["Na", "1e", 0.5, 0.5, 0], ["U", "1f", 0, 0.5, 0.5], ["Ge", "1g", 0.5, 0, 0.5], ["Se", "2m", 0.2456, 0, 0.7314], ["Se", "2n", 0.2535, 0.5, 0.2745]], "relaxed_in": "r²SCAN+rVV10", "starting_structure": "a calculated one from the Alexandria database"}, "values": {"band_gap_eV": 1.81, "gap_type": "indirect, but nearly direct", "least_direct_gap_eV": 1.82, "band_gap_with_spin_orbit_eV": null}, "ground_state": {"method": "r²SCAN+rVV10", "program": "dft", "energy_above_hull_meV_per_atom": 38, "band_gap_eV": 0.58, "band_gap_with_spin_orbit_eV": 0.57, "magnetic_order": "antiferromagnetic"}, "notes_on_the_results": {"notes": ["HSE06 with spin–orbit coupling isn't set up here for magnets. The change that the coupling makes in r²SCAN+rVV10 would leave a gap of 1.81 eV, but what it does to this partly filled shell there needn't hold in HSE06."]}, "run_times": {"this_property": ["HSE06 single point with band energies, 2 runs (16 atoms, 18 k-points, bands at 6 k-points, spin-polarised): 12 to 19 min each on 16 vCPUs.", "PBEsol+U single point, 2 runs (16 atoms, 6 k-points, spin-polarised): 23 to 61 s each on 4 vCPUs (Intel Xeon).", "PBEsol+U search for the lowest filling of the orbitals (16 atoms, 6 k-points, spin-polarised, light settings): 5.0 min on 4 vCPUs (Intel Xeon).", "Together these used 8.6 vCPU-hours."]}}